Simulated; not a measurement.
{"formula": "V3(P2O7)2", "space_group": "P2_1/c", "property": "altermagnetism and spin splitting", "method": {"name": "r²SCAN+U (U = 1 eV on V)", "program": "The DFT code and BoltzTraP2 26.3.1", "known_error": "Its classing of a given order agreed with a second analysis for all 137 antiferromagnets in our tests, and r²SCAN overstated the largest splitting by 40% in the one metal that we set against photoemission (Yang et al., arXiv:2405.12575)."}, "notes": ["These values belong to the calculated collinear order, which may well not be the real one, and another order would have others.", "In the calculated order, spins are opposed in all of the V1–V2 pairs at 3.18 Å and in none of the V2–V2 pairs at 3.28 Å. An element's sites are numbered as they come in the structure. The real crystal's pattern can be another.", "The remaining notes are on the crystal's structure and ground state.", "r²SCAN+U can choose the wrong magnetic order, or give one to a crystal that really has none."], "caution": "Some of these results are doubtful; see the notes after them.", "structure": {"cell": {"a": 7.228, "b": 7.833, "c": 9.396, "beta": 110.88}, "sites": [["V", "2a", 0, 0, 0], ["V", "4e", 0.1888, 0.1289, 0.5279], ["P", "4e", 0.1203, 0.7119, 0.8049], ["P", "4e", 0.402, 0.0521, 0.2949], ["O", "4e", -0.0025, 0.7143, 0.6334], ["O", "4e", 0.0382, 0.5807, 0.8915], ["O", "4e", 0.1475, 0.6187, 0.3809], ["O", "4e", 0.2695, 0.1219, 0.1383], ["O", "4e", 0.3243, 0.6384, 0.8067], ["O", "4e", 0.3706, 0.1574, 0.4196], ["O", "4e", 0.3833, 0.5231, 0.1823]], "relaxed_in": "r²SCAN+U (U = 1 eV on V)", "starting_structure": "a calculated one from the Materials Project"}, "values": {"is_altermagnet": true, "largest_spin_moment_within_a_sphere_μB": 1.95, "wave_type": "d", "mean_splitting_in_the_top_1_eV_of_filled_states_eV": 0.001, "mean_splitting_in_the_bottom_1_eV_of_empty_states_eV": 0.002, "largest_splitting_in_those_filled_states_eV": 0.003, "largest_spin_polarisation_of_a_current_percent": null, "is_clearly_below_other_sorts_of_order": false, "best_other_order_less_best_altermagnet_meV_per_magnetic_atom": 2.1}, "ground_state": {"method": "r²SCAN+U", "program": "dft", "energy_above_hull_meV_per_atom": 27, "magnetic_order": "antiferromagnetic", "kind_of_order_is_decided_in_this_method": false}, "notes_on_the_results": {"notes": ["It is an altermagnet, of d-wave type. No translation or inversion takes one spin's atoms to the other's, but a twofold screw rotation does. So the two spins' bands are split, with a sign that changes across two surfaces through Γ. Of the orders that were searched, the best that isn't an altermagnet lies within 4 meV per V of it, which is too close to rank. An order that alternates from cell to cell is no altermagnet. For each of the 7 distinct ways to double the cell, the one that is most like this order was also run, with no atom moved from this order's own relaxed structure. The lowest of those, which alternates across the (100) planes, lies within 4 meV per V of it, which is too close to rank. The energy that is given for the best other order counts the lowest of the doubled cells too.", "The splittings leave out spin–orbit coupling, and are between each band and the same band of the other spin at its k-point. A mean splitting is over a mesh of 251 k-points that is skewed to keep off the planes where symmetry allows no splitting. Bands are paired in order of energy, which understates a splitting where they cross. By BoltzTraP2, at 300 K and with one relaxation time for both spins, a current is polarised by 5% at most, which is less than the k-mesh resolves.", "The remaining notes are on the crystal's structure and ground state.", "The magnetic order is undecided, since the lowest states are too close to rank with confidence.", "The ground state's Fermi level lies less than 0.1 eV above a gap of about 0.6 eV, with 2 electrons between them for every 42 atoms, and about 0.2 eV below a gap of about 1.9 eV, with 4 holes between them for every 42 atoms.", "The crystal comes out as a metal with its U, which suits insulators: a U favours moments, and an order of charges or orbitals that would open a gap can be missed."]}, "run_times": {"this_property": ["r²SCAN+U single point with band energies (42 atoms, 192 k-points, bands at 125 k-points, spin-polarised): 4.1 min on 16 vCPUs (AMD EPYC).", "BoltzTraP2, band interpolation and Boltzmann transport for one spin (42 atoms, 3 bands, 211 irreducible k-points): 2 s on 16 vCPUs (Intel Xeon).", "r²SCAN+U single point, 8 runs (spin-polarised): from 64 s to 6.2 min (both of those: 84 atoms, 48 k-points) on 16 vCPUs (AMD EPYC), summing to 25 min.", "Together these used 7.8 vCPU-hours."]}}